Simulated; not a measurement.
{"formula": "Tl3TeCl", "space_group": "C2/m", "property": "effective masses", "method": {"name": "r²SCAN+rVV10 without spin–orbit coupling or phonons, as the bare bands' conductivity masses, averaged over each edge's carriers at 300 K", "program": "The DFT code and BoltzTraP2 26.3.1", "known_error": "Without spin–orbit coupling, masses in compounds of Tl, Pb, Bi, Po or At can be far off, and in our tests on two lead chalcogenides were about four times the measured ones or more."}, "notes": ["A carrier's mass is the harmonic mean over directions.", "The distance to the next band is the least at one k-point, among the states within 0.1 eV of the edge.", "Spin–orbit coupling on its heavy atoms can change the masses markedly.", "Coordinates of k are in the reciprocal axes of the conventional cell.", "The remaining notes are on the crystal's structure and ground state.", "Without spin–orbit coupling, the gap in r²SCAN+rVV10 of a halide of Tl or Pb is typically about 10% too narrow.", "With spin–orbit coupling a gap in r²SCAN+rVV10 is usually too narrow, so it needn't be nearer the real one than the gap without."], "values": {"electron_mass_mₑ": 0.35, "electron_masses_by_direction_mₑ": {"at 10° from the normal to the bc plane": 0.27, "along b": 0.4, "at 10° from c": 0.44}, "electron_density_of_states_mass_mₑ": 0.81, "effective_density_of_conduction_states_at_300_K_per_cm3": 1.8e+19, "conduction_bottom_at": "near k = (0.94, 0, −0.7)", "distance_to_the_next_conduction_band_eV": 0.18, "hole_mass_mₑ": 0.63, "hole_masses_by_direction_mₑ": {"along b": 0.33, "at 7° from [101]": 0.87, "at 3° from [10−1]": 1.6}, "hole_density_of_states_mass_mₑ": 1.3, "effective_density_of_valence_states_at_300_K_per_cm3": 3.5e+19, "valence_top_at": "near k = (1, 0, −0.11)", "distance_to_the_next_valence_band_eV": 0.24}, "structure": {"cell": {"a": 12.925, "b": 4.63, "c": 12.151, "beta": 115.48}, "sites": [["Tl", "4i", 0.0149, 0, 0.2337], ["Tl", "4i", 0.1536, 0, 0.606], ["Tl", "4i", 0.3824, 0, 0.0147], ["Te", "4i", 0.2313, 0, 0.1718], ["Cl", "4i", 0.3816, 0, 0.591]], "relaxed_in": "r²SCAN+rVV10", "starting_structure": "a calculated one from the Alexandria database"}, "ground_state": {"method": "r²SCAN+rVV10", "program": "dft", "energy_above_hull_meV_per_atom": 54, "magnetic_order": "none"}, "run_times": {"this_property": ["r²SCAN+rVV10 single point with band energies, 6 runs (10 atoms, 30 k-points): from 8 s (bands at 53 k-points) to 21 s (bands at 320 k-points) on 16 vCPUs (Intel Xeon), summing to 85 s.", "r²SCAN+rVV10 single point with band energies (10 atoms, 30 k-points, bands at 2 k-points): 7 s on 4 vCPUs (Intel Xeon).", "BoltzTraP2, band interpolation and Boltzmann transport (10 atoms, 5 bands, 706 irreducible k-points): 33 s on 4 vCPUs (AMD EPYC).", "Together these used 25 vCPU-minutes."]}}